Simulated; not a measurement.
{"formula": "AcPdRuO6", "space_group": "P-31c", "property": "Bader charges", "method": {"name": "r²SCAN, with Bader's analysis of the density", "program": "our DFT code", "known_error": "In our tests on over 100 crystals, our DFT code's and VASP's mean charges of an element differed by 0.01 e in the median, and by about 0.3 e at most, in perchlorates, where our DFT code's match a calculation with all the electrons."}, "notes": ["A Bader charge is not an oxidation state: in a salt it's usually smaller, and in an alloy it also counts how the atoms share the space.", "Our own script averages the atoms' charges, and gives any maximum of the density on a bond between two like atoms of a non-metal or metalloid to those atoms.", "The values leave out spin–orbit coupling.", "The remaining notes are on the crystal's structure and ground state.", "The magnetic orders were compared without spin–orbit coupling, which is strong on Ru, and can change which is lowest.", "r²SCAN can choose the wrong magnetic order, or give one to a crystal that really has none."], "caution": "The crystal's structure or ground state is in some doubt; see the notes after the results.", "values": {"mean_charges_e": {"Pd": 1.52, "Ac": 2.42, "Ru": 2.13, "O": -1.01}, "mean_basin_volumes_Å3": {"Pd": 11.0, "Ac": 22.6, "Ru": 9.9, "O": 13.8}}, "structure": {"cell": {"a": 5.214, "c": 10.753}, "sites": [["Pd", "2c", "1/3", "2/3", 0.25], ["Ac", "2b", 0, 0, 0], ["Ru", "2d", "2/3", "1/3", 0.25], ["O", "12i", 0.0068, 0.3745, 0.6488]], "relaxed_in": "r²SCAN", "starting_structure": "a calculated one from the Alexandria database"}, "ground_state": {"method": "r²SCAN", "program": "our DFT code", "energy_above_hull_meV_per_atom": 0, "magnetic_order": "antiferromagnetic"}, "notes_on_the_results": {"notes": ["The remaining notes are on the crystal's structure and ground state.", "Without a U, the gap in r²SCAN of a compound with moments on an open d shell can be several times too narrow."]}, "run_times": {"this_property": ["Our DFT code, r²SCAN single point with Bader charges (18 atoms, 196 k-points, spin-polarised): 28 s on 16 vCPUs (Intel Xeon)."]}}